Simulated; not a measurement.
{"formula": "Ca4Mn3AlO10", "space_group": "Pm", "property": "spontaneous polarisation and its reversal", "method": {"name": "r²SCAN+U (U = 1.7 eV on Mn), with a search for a non-polar structure from which the Berry phase could be followed, at 0 K", "program": "The DFT code, with our own scripts for that search", "known_error": "The search can miss a real ferroelectric, as in our tests it did NaNO₂, which reverses by turning its groups."}, "notes": ["The remaining notes are on the crystal's structure and ground state.", "In our tests on oxides, the gap in r²SCAN with a U missed measured ones by 0.5 eV on average, and was about as often too wide as too narrow.", "r²SCAN+U can choose the wrong magnetic order, or give one to a crystal that really has none."], "caution": "The crystal's structure or ground state is in some doubt; see the notes after the results.", "structure": {"cell": {"a": 7.429, "b": 7.506, "c": 7.768, "beta": 92.02}, "sites": [["Ca", "2c", 0, 0.2299, 0], ["Ca", "2c", 0.0445, 0.2369, 0.4438], ["Ca", "2c", 0.5265, 0.2323, 0.5006], ["Ca", "2c", 0.5318, 0.2365, 0.9606], ["Mn", "1a", 0.2897, 0, 0.2351], ["Mn", "1a", 0.284, 0, 0.737], ["Mn", "1a", 0.7662, 0, 0.2352], ["Mn", "1a", 0.7837, 0, 0.7386], ["Mn", "1b", 0.2754, 0.5, 0.1903], ["Mn", "1b", 0.7474, 0.5, 0.241], ["Al", "1b", 0.223, 0.5, 0.7453], ["Al", "1b", 0.8065, 0.5, 0.6832], ["O", "1a", 0.0287, 0, 0.2116], ["O", "1a", 0.0352, 0, 0.7715], ["O", "1a", 0.2668, 0, 0.4836], ["O", "1a", 0.3256, 0, -0.0073], ["O", "1a", 0.5353, 0, 0.7121], ["O", "1a", 0.7457, 0, -0.0083], ["O", "1a", 0.7883, 0, 0.4852], ["O", "1b", 0.0176, 0.5, 0.259], ["O", "1b", 0.028, 0.5, 0.6092], ["O", "1b", 0.1477, 0.5, 0.9548], ["O", "1b", 0.5161, 0.5, 0.1092], ["O", "1b", 0.6671, 0.5, 0.4932], ["O", "2c", 0.3051, 0.2553, 0.2606], ["O", "2c", 0.33, 0.2969, 0.7116], ["O", "2c", 0.7502, 0.2505, 0.2306], ["O", "2c", 0.7729, 0.2979, 0.7889]], "relaxed_in": "r²SCAN+U (U = 1.7 eV on Mn)", "starting_structure": "a calculated one from the Materials Project"}, "values": {"spontaneous_polarisation_μC_per_cm2": null, "switching_barrier_upper_bound_meV_per_atom": null, "polar_well_depth_upper_bound_meV_per_atom": null, "ideal_switching_field_upper_bound_MV_per_cm": null}, "ground_state": {"method": "r²SCAN+U", "program": "dft", "energy_above_hull_meV_per_atom": 68, "magnetic_order": "ferrimagnetic"}, "notes_on_the_results": {"notes": ["No polarisation is given. It would be the change from a non-polar structure that lies halfway between the crystal and a copy with its whole polarisation reversed. No such structure was found in the crystal's own cell that the atoms could reach by moving directly, without colliding. A non-polar structure that leads to no such copy may still lie nearby. Each atom is taken straight to a nearby place of its kind in the reversed copy, so routes on which a group turns far, and most on which layers slide, aren't tried. Nor are those in which spins turn over, or electrons hop between atoms.", "The remaining notes are on the crystal's structure and ground state.", "In rougher runs, whose k-points may differ, another magnetic order lies only 1.9 meV per Mn above the one that is given, and has a gap in r²SCAN+U that is about 0.3 eV wider."]}}